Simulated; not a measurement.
{"formula": "VRuAu", "space_group": "P4/nmm", "property": "electric field gradients and quadrupole couplings", "method": {"name": "r²SCAN", "program": "dft", "known_error": "These runs use's own PAW data, which differ from the ground state's."}, "notes": ["The gradients are for atoms at rest. Vzz is the tensor's principal value of largest size. A coupling is the size of eQVzz/h, for the isotope's tabulated quadrupole moment Q (Stone, IAEA, INDC(NDS)-0833, 2021).", "Spin–orbit coupling is left out, which can move the gradients at and beside Au. In our tests it moved some heavy elements' by next to nothing, and Bi's in Bi₂Se₃ by over half."], "caution": "Some of these results are doubtful; see the notes after them.", "values": {"sites": {"V": {"Vzz_1e21_V_per_m2": 2.4, "asymmetry": 0.0, "isotope": "51V", "quadrupole_coupling_size_MHz": 3.02, "highest_NQR_line_MHz": 0.647}, "Ru": {"Vzz_1e21_V_per_m2": 2.8, "asymmetry": 0.0, "isotope": "101Ru", "quadrupole_coupling_size_MHz": 31.1, "highest_NQR_line_MHz": 9.34}, "Au": {"Vzz_1e21_V_per_m2": -0.25, "asymmetry": 0.0, "Vzz_axis": "along c", "isotope": "197Au", "quadrupole_coupling_size_MHz": 3.27, "highest_NQR_line_MHz": 1.64}}}, "structure": {"origin_choice": 2, "cell": {"a": 2.955, "c": 10.193}, "sites": [["V", "2c", 0.25, 0.25, 0.0757], ["Ru", "2c", 0.25, 0.25, 0.7954], ["Au", "2c", 0.25, 0.25, 0.4018]], "relaxed_in": "r²SCAN", "starting_structure": "a calculated one from the Alexandria database"}, "ground_state": {"method": "r²SCAN", "program": "dft", "energy_above_hull_meV_per_atom": 76, "magnetic_order": "none"}, "notes_on_the_results": {"notes": ["At Au, a coarser mesh of k-points changes the gradient by 17%.", "By Löwdin's projections in the DFT code, Au's d orbitals hold 9.73 electrons, and dxy + dx²−y² − (dxz + dyz)/2 − dz² is +0.01, with z along the axis of Vzz. These counts move charge from anions to cations, so they compare only between sites with like neighbours, and to about 0.03 electron. A positive imbalance makes Vzz more positive, but uneven p orbitals, which aren't counted, often outweigh it.", "The gradient at Au is less sure than the known error says. Those of linear gold(I) were 11 to 38% too small, and those of square-planar gold(III) up to 1.9 mm/s off, most of all where the measured one is near zero.", "At V and Ru, a coarser mesh of k-points may change the gradient by up to a quarter, or by 0.04 × 10²¹ V/m² where it is small."]}, "run_times": {"this_property": ["r²SCAN single point with electric field gradients (6 atoms, 4,410 k-points): 52 s on 4 vCPUs (Intel Xeon).", "r²SCAN single point with electric field gradients on a coarser k-mesh as a check (6 atoms, 2,048 k-points): 26 s on 4 vCPUs (Intel Xeon).", "r²SCAN single point (6 atoms, 972 k-points): 19 s on 4 vCPUs (AMD EPYC).", "Together these used 6.5 vCPU-minutes."]}}